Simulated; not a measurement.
{"formula": "PrRu4B4", "space_group": "I4_1/acd", "property": "orbital make-up of the electronic states", "method": {"name": "r²SCAN, with Löwdin's projections of the states", "program": "our DFT code", "known_error": "In our tests on 61 crystals, our DFT code and VASP agreed within 0.05 eV on a centre and 1 point on a share nine times in ten, but another choice of orbitals often changes a share by 10 to 60% of itself, and typically moves a centre by 0.1 eV, or by 0.3 for an early metal's d and 0.7 for a metal's p."}, "notes": ["Our DFT code projects the states on free atoms' orbitals, made orthogonal by Löwdin's method, and our own script averages over energy, so counts and shares are approximate.", "A shell's centre is the mean energy of the middle 80% of its filled states, over all its element's atoms, and its marks are the means around their 10% and 90% points. Its count includes its share of the bonds, so a formally empty shell has one too.", "Energies are from the Fermi level, and states are counted down to −12 eV, or −17 for Pr 5d and B 2p. A shell may have gaps between its marks, so its centre is a mean and needn't be a level. Weight in a distant band can pull a mark far out, and the centre too.", "Densities of states are of both spins, and are converged to about 5%, except beside narrow peaks and in dips. Those at the Fermi level are averaged over about 0.1 eV, so beside a steep edge they take in its tail.", "The rest of the states lies in shells that aren't named, such as most elements' outer s, or in no orbital, as between the atoms. Most metals' empty p shells aren't projected on, so their neighbours' counts and shares take in part of that weight.", "The d shell of Pr is wide enough to take in part of the neighbours' states, so its weight in the filled states and at the Fermi level can be too high.", "The remaining notes are on the crystal's structure and ground state.", "A real form can lie above another if it is made at high pressure or temperature. DFT can also misrank two forms, as r²SCAN puts rutile above anatase, and hcp Co above bcc.", "Pr is calculated as trivalent, with its 4f electrons held in the core, so their moment and levels are left out. Its PAW file is pslibrary's, regenerated with an added f projector that was set by agreement with VASP."], "caution": "The crystal's structure or ground state is in some doubt; see the notes after the results.", "values": {"filled_shells": {"Pr 5d": {"electrons_per_atom": 2.1, "centre_eV": -2.96, "lower_mark_eV": -7.9, "upper_mark_eV": -0.4}, "Ru 4d": {"electrons_per_atom": 7.2, "centre_eV": -2.71, "lower_mark_eV": -5.9, "upper_mark_eV": -0.5}, "B 2p": {"electrons_per_atom": 2.4, "centre_eV": -4.03, "lower_mark_eV": -7.0, "upper_mark_eV": -1.3}}, "states_at_the_fermi_level_per_eV_per_atom": 0.76, "mean_states_per_eV_per_atom_in_ranges_from_the_fermi_level": {"−1.5 to 0 eV": 0.83, "−0.3 to 0 eV": 0.91, "0 to 0.3 eV": 0.37, "0 to 1.5 eV": 0.28}, "shares_at_the_fermi_level_percent": {"Ru 4d": 74, "B 2p": 13, "Pr 5d": 7, "the rest": 7}, "states_at_the_fermi_level_per_eV_per_atom_of_its_element": {"Pr 5d": 0.46, "Ru 4d": 1.25, "B 2p": 0.22}}, "structure": {"origin_choice": 2, "cell": {"a": 7.531, "c": 15.107}, "sites": [["Pr", "8b", 0, 0.25, 0.125], ["Ru", "32g", 0.1154, 0.1055, 0.4364], ["B", "32g", 0.1445, 0.0839, 0.2935]], "relaxed_in": "r²SCAN", "starting_structure": "a calculated one from the Materials Project"}, "ground_state": {"method": "r²SCAN", "program": "our DFT code", "energy_above_hull_meV_per_atom": 49, "magnetic_order_without_4f_moments": "none"}, "notes_on_the_results": {"notes": ["Within 1.5 eV of the Fermi level the density of states, per eV and atom and averaged over about 0.1 eV, is highest (0.97) at −0.55 eV. It stays above half of that from −2.68 to +0.08 eV, which reaches beyond those 1.5 eV. Within 1.5 eV of the Fermi level it is lowest (0.031) at +0.50 eV.", "The remaining notes are on the crystal's structure and ground state.", "Another structure of this formula, one built by analogy with a form of LaRu₄B₄, in space group P4_2/n, lies 48 meV per atom below the crystal."]}, "run_times": {"this_property": ["Our DFT code, r²SCAN single point with density of states (36 atoms, 6×6×6 k-mesh, 10×10×10 k-mesh for the density of states): 3.0 min on 16 vCPUs (Intel Xeon)."]}}